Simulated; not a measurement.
{"material": "amorphous Si₆₉Ca₃₁ oxynitride with 52% N", "nominal_atomic_percent": {"Ca": 13.24, "N": 29.79, "O": 27.5, "Si": 29.47}, "how_its_cells_were_made": "The learned potential PET-MAD-S 1.6 cooled 6 melts of about 101 atoms (starting temperature 3700 to 4200 K) at 81 to 92 K/ps, with its pressure corrected to DFT's, to 45% of their starting temperature, and then to 300 K in a few ps. VASP, in r²SCAN+rVV10 without spin, then relaxed each glass's atoms and volume at 0 K. Springs kept the hot anions from pairing. So fast a quench leaves more disorder than a real glass has, and the composition may really crystallise or unmix.", "cell": "Number 2 of 6. One cell's values scatter about the glass's.", "atoms_in_the_cell": {"Ca": 14, "N": 30, "O": 27, "Si": 29}, "structure": {"method": "A learned potential's quench, last relaxed in r²SCAN+rVV10 by our DFT code.", "cubic_cell_side_angstrom": 11.022, "positions_angstrom": {"Ca": [[8.42, 5.83, 9.68], [7.85, 8.08, 4.77], [8.48, 2.17, 9.34], [0.99, 2.46, 6.12], [1.05, 6.37, 4.61], [5.43, 6.94, 7.05], [4.41, 7.77, 2.65], [7.83, 3.5, 1.6], [2.72, 5.17, 0.69], [5.93, 9.08, 9.94], [1.4, 10.95, 8.82], [9.52, 9.77, 11.01], [4.35, 0.49, 0.86], [5.35, 1.56, 4.21]], "N": [[4.95, 5.58, 1.59], [3.73, 4.35, 9.56], [1.24, 3.13, 10.57], [8.61, 9.29, 9.07], [0.37, 1.0, 1.15], [8.19, 5.7, 1.27], [10.92, 6.53, 2.37], [7.02, 0.74, 5.43], [9.96, 1.23, 5.68], [6.91, 9.04, 6.73], [10.51, 9.98, 7.09], [3.4, 1.44, 9.59], [8.83, 8.31, 2.01], [0.26, 9.36, 1.99], [3.78, 10.87, 4.89], [6.53, 4.59, 10.61], [10.06, 3.04, 1.66], [3.13, 6.54, 7.68], [1.17, 5.68, 9.63], [9.71, 9.4, 4.53], [4.0, 3.27, 3.14], [5.03, 0.1, 7.45], [1.69, 3.72, 8.17], [6.46, 7.53, 0.47], [8.31, 1.4, 0.43], [5.81, 2.57, 8.6], [8.04, 0.49, 7.68], [1.78, 7.59, 0.44], [0.76, 8.29, 8.86], [9.04, 0.03, 2.34]], "O": [[0.98, 10.61, 4.77], [2.5, 10.92, 2.49], [6.41, 8.54, 3.11], [2.35, 0.84, 7.01], [2.92, 9.32, 7.06], [6.99, 7.23, 8.62], [3.3, 8.58, 9.38], [4.81, 5.65, 4.31], [7.08, 9.95, 0.88], [1.96, 10.23, 0.03], [7.09, 6.0, 5.57], [9.34, 7.48, 7.28], [5.7, 3.61, 5.79], [0.97, 7.65, 6.53], [1.71, 3.5, 2.04], [8.0, 2.99, 6.86], [1.95, 1.81, 4.11], [9.89, 4.05, 9.21], [10.13, 7.13, 10.84], [6.19, 1.08, 2.15], [10.22, 0.45, 9.32], [4.14, 9.15, 0.8], [2.23, 7.6, 3.11], [5.67, 0.28, 10.1], [1.73, 4.26, 4.64], [6.52, 4.16, 3.45], [6.11, 4.85, 7.97]], "Si": [[10.48, 10.62, 5.44], [1.02, 7.75, 2.05], [0.44, 4.12, 9.39], [9.74, 9.56, 2.88], [2.33, 8.03, 7.88], [10.78, 8.31, 7.39], [6.48, 5.88, 0.76], [7.14, 8.47, 1.67], [7.94, 8.31, 7.89], [2.64, 2.9, 9.49], [2.87, 8.82, 10.92], [1.24, 10.65, 1.48], [2.55, 5.26, 8.55], [9.48, 6.75, 1.52], [0.59, 2.74, 1.12], [4.94, 1.07, 8.9], [3.53, 10.82, 6.56], [5.48, 4.14, 9.4], [4.91, 4.61, 2.93], [6.19, 4.91, 4.89], [6.45, 3.39, 7.23], [2.34, 0.2, 4.14], [0.63, 7.19, 10.19], [2.39, 3.29, 3.55], [7.49, 0.39, 1.51], [9.71, 1.39, 1.46], [8.37, 1.41, 6.2], [6.66, 10.75, 6.77], [9.35, 10.59, 8.26]]}}, "density": {"method": "The volume that VASP's r²SCAN+rVV10 gave after the learned potential's quench.", "known_error": "It was 4% from the measured density (root mean square) in 45 oxide glasses and dense films.", "g_per_cm3": 2.76}, "thermal_conductivity": {"method": "Calculated by the harmonic theory of Allen and Feldman, in r²SCAN+rVV10 without spin, by our plane-wave PAW DFT code. That relaxed the cell's atoms again at its volume, to 0.003 eV/Å, and found its force constants by perturbation theory, at 500 eV and Γ. They were interpolated to 4×4×4 wavevectors, with the long-ranged forces of the Born charges. A mode's diffusivity sums its couplings to the others by the heat flux, and we gave that sum's delta function a Gaussian's standard deviation of 1.5 meV, which is four spacings of the lower half of the modes. The modes have Bose–Einstein statistics, and the structure is frozen at every temperature. Anharmonicity, the long free paths of sound waves, any electrons' heat and a film's interfaces are left out.", "known_error": "It usually reads low, and it failed its check on films. For about 55 bulk oxide glasses at room temperature, it gave a median 0.8 of the measured value, and 0.65 to 1.1 for eight in ten. About a quarter of those were measured as diffusivities, which we multiplied by our own heat capacities. For 19 oxide and nitride films the median was 0.8 too, but that range was 0.5 to 1.6, and it predicted the changes between one laboratory's films no better than assuming none. In–Zn and In–Ga–Zn oxides read 0.45 to 0.75, and no oxide of Hf or Zr could be checked. Other temperatures are nearly unchecked, and the cold values can be much lower still, as Si₃N₄'s was at 100 K.", "at_300_k_w_per_m_k": 0.854, "along_x_y_and_z_at_300_k_w_per_m_k": [0.924, 0.863, 0.773], "by_temperature_w_per_m_k": {"100 K": 0.412, "150 K": 0.584, "200 K": 0.704, "250 K": 0.79, "300 K": 0.854, "400 K": 0.939, "500 K": 0.991, "600 K": 1.02}}, "dielectric_response": {"method": "Perturbation theory in r²SCAN+rVV10 by our DFT code, on a shifted 2×2×2 mesh, with the ions' part from the harmonic modes at Γ. One soft mode can dominate that part in a cell.", "known_error": "These weren't themselves checked against measurements. In 356 oxide cells both constants were a median 2% above those of a method in VASP, whose static constant erred by about 25% against measured oxides. That one was 1.6 to 1.8 times too high for five of nine films with much La or Zr, and only 0.4 to 0.6 of the four highest measured constants, those of Nb₂O₅, SrTa₂O₆, LaLuO₃ and a bismuth borate.", "electronic_dielectric_constant": 3.23, "static_dielectric_constant": 8.77, "mean_born_charges_e": {"Ca": 2.38, "N": -2.24, "O": -1.91, "Si": 2.95}}, "run_times": ["r²SCAN+rVV10 relaxation, perturbation theory with a field and Allen–Feldman sums in our DFT code (100 atoms): 445 s on 16 vCPUs (AMD EPYC)."]}